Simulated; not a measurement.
{"formula": "Mg2InNbN4", "space_group": "Pmn2_1", "property": "Pockels effect", "method": {"name": "r²SCAN perturbation theory for χ⁽²⁾, the Raman tensors, the Born charges and the vibrations at Γ, in a clamped cell at 0 K and at low optical frequency", "program": "The DFT code, with our own scripts for combining those by Veithen, Gonze and Ghosez's formula", "known_error": "In our tests on ten bulk crystals with gaps over 1.5 eV in r²SCAN, a main entry was typically 16% from the measured one and 0.6 to 1.3 times it, but three or four times off against films of AlN and GaN, and other entries were rougher."}, "notes": ["r is in Voigt's notation, with x, y and z along a, b and c. Symmetry gives the entries that aren't listed, and all change sign in the inverted crystal.", "Each largest value is over all polarisations of the light and directions of the field. The field's sense, which isn't given, is the one that makes r positive, and its parts' signs follow that.", "A field E changes the refractive index n by −n³rE/2.", "A direction in square brackets is a lattice vector's.", "The remaining notes are on the crystal's structure and ground state.", "The gap in r²SCAN is typically 20 to 30% too narrow, by our tests."], "structure": {"cell": {"a": 6.859, "b": 5.931, "c": 5.389}, "sites": [["Mg", "4b", 0.2488, 0.1661, 0], ["In", "2a", 0, 0.3347, 0.4992], ["Nb", "2a", 0, 0.6707, 0.9949], ["N", "2a", 0, 0.3538, 0.0951], ["N", "2a", 0, 0.6785, 0.6355], ["N", "4b", 0.2335, 0.8289, 0.1095]], "relaxed_in": "r²SCAN", "starting_structure": "a calculated one from the Alexandria database"}, "values": {"largest_r_pm_per_V": 1.33, "largest_n3r_pm_per_V": 18.3, "largest_n3r_over_the_permittivity_along_the_field_pm_per_V": 1.63, "of_the_largest_r": {"light_polarised": "along [101]", "field": "at θ = 64° from z and φ = 0° from x", "electrons_part_pm_per_V": 0.91, "ions_part_pm_per_V": 0.41, "clamped_permittivity_along_the_field": 11.3, "vibrations_that_give_most": [{"frequency_cm-1": 175, "part_pm_per_V": 0.24, "kinetic_energy": "49% on In, 24% on Mg, 17% on N and 11% on Nb"}, {"frequency_cm-1": 627, "part_pm_per_V": 0.21, "kinetic_energy": "84% on N and 15% on Nb"}, {"frequency_cm-1": 498, "part_pm_per_V": -0.11, "kinetic_energy": "85% on N and 12% on Mg"}]}, "r_pm_per_V": {"r51": -1.23, "r13": -0.97, "r23": -0.77, "r42": -0.75, "r33": 0.03}, "electrons_parts_pm_per_V": {"r51": -0.89, "r13": -0.87, "r23": -0.89, "r42": -0.76, "r33": 0.58}, "ions_parts_pm_per_V": {"r51": -0.34, "r13": -0.1, "r23": 0.11, "r42": 0.01, "r33": -0.55}, "refractive_indices_for_light_polarised": {"along a": 2.405, "along b": 2.205, "along c": 2.386}}, "ground_state": {"method": "r²SCAN", "program": "dft", "energy_above_hull_meV_per_atom": 34, "magnetic_order": "none"}, "notes_on_the_results": {"notes": ["The electrons' response keeps r²SCAN's own gap, which is about 3.0 eV on its k-mesh, though a mesh can miss the band edges. The cell is clamped, as above its acoustic resonances, so the part that a piezoelectric strain adds is left out.", "The product n³r is largest for about the same light and field as r.", "The ratio of n³r to the clamped permittivity along the field is largest for about the same light and field as r."]}, "run_times": {"this_property": ["r²SCAN DFPT Raman tensors and χ⁽²⁾ with their ground state (16 atoms, 3×3×3 k-mesh, 80-point k-mesh for the density and further k-points of its own for the field's response): 3.3 min on 16 vCPUs (Intel Xeon).", "r²SCAN DFPT Γ-point phonons, permittivity and Born charges with their ground state (16 atoms, 48 k-points, further k-points of its own for the field's response): 42 s on 16 vCPUs (Intel Xeon).", "Together these used 64 vCPU-minutes."]}}